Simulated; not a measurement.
{"formula": "BaFeN2", "space_group": "C2/c", "property": "phonon spectrum", "method": {"name": "harmonic phonons by finite displacements in r²SCAN", "program": "The DFT code for the forces and phonopy 4.13 for the interpolation, with our own scripts for the force constants and sums", "known_error": "In our tests on crystals that r²SCAN makes magnetic metals, the highest optical frequency at Γ, without any longitudinal shift, was typically 4% from the measured one and at worst 19% (12 crystals), but it gave a stable ferromagnet (hcp Co) a large imaginary mode in two programs."}, "notes": ["The force constants are from frozen waves at 6 distinct wavevectors, on a superlattice that is at least 9 Å across.", "The electrons are smeared by 0.15 eV, which weakens any anomaly that comes from the Fermi surface.", "On a superlattice under 10 Å across the displacements may be off by 5% or more, since it has few of the long waves on which they rest.", "The sums over the modes are given whether or not the crystal survives to each temperature, and leave out anharmonicity, thermal expansion, the electrons' part and the spins' part.", "The k-points can move a metal's low modes far: in our tests a denser mesh raised one by half in one metal, and made a large imaginary one real in another.", "An instability that the Fermi surface causes between the calculated wavevectors could be missed, as could a weak one to a uniform strain.", "The Debye temperature is that of a Debye spectrum with the same mean frequency, and can lie far from the usual one, which rests on the sound waves.", "The dispersion's lines are in the reciprocal axes of the conventional cell, and run from Γ up to the wave that doubles the primitive cell. A point with * is interpolated, which is least sure for the lowest branches, and can make a real mode imaginary. On a superlattice under 10 Å across, a low mode with * can be off by half or more, as one was in our test of HfVGe.", "Wavevectors q are in the reciprocal axes of the conventional cell. After ≡ comes the shortest equivalent one.", "The remaining notes are on the crystal's structure and ground state.", "r²SCAN can give a metal moments that are too large, or that the real one lacks, and can choose the wrong order."], "caution": "Some of these results are doubtful; see the notes after them.", "values": {"has_imaginary_modes": false, "highest_frequency_cm-1": 729, "optical_frequencies_at_gamma_cm-1": [62, 64, 104, 116, 126, 138, 141, 198, 240, 293, 294, 317, 383, 431, 475, 496, 502, 607, 660, 669, 729], "frequencies_at_zone_boundary_cm-1": {"q = (1, 0, 0) ≡ (0, 1, 0)": [31, 43, 53, 72, 79, 88, 105, 124, 150, 150, 196, 239, 304, 322, 336, 375, 438, 473, 496, 500, 632, 644, 647, 678], "q = (1/2, 1/2, 0)": [38, 54, 70, 71, 77, 92, 108, 139, 162, 164, 196, 237, 278, 279, 336, 392, 439, 478, 492, 500, 595, 595, 682, 707], "q = (1, 0, 1/2) ≡ (0, 1, 1/2)": [50, 50, 80, 80, 110, 110, 144, 144, 158, 158, 220, 220, 296, 296, 348, 348, 472, 472, 526, 526, 606, 606, 655, 655], "q = (1/2, 1/2, 1/2)": [56, 57, 63, 92, 103, 107, 139, 141, 156, 158, 208, 242, 291, 297, 335, 339, 469, 474, 523, 529, 614, 626, 639, 661], "q = (0, 0, 1/2)": [60, 60, 80, 80, 86, 86, 138, 138, 160, 160, 230, 230, 292, 292, 329, 329, 468, 468, 528, 528, 629, 629, 650, 650]}, "dispersion_cm-1": {"(ζ, 0, 0)": {"ζ = 0": [0, 0, 0, 62, 64, 104, 116, 126, 138, 141, 198, 240, 293, 294, 317, 383, 431, 475, 496, 502, 607, 660, 669, 729], "ζ = 1/4*": [21, 29, 62, 65, 67, 93, 109, 132, 150, 154, 198, 239, 282, 283, 326, 389, 434, 477, 494, 501, 597, 639, 672, 721], "ζ = 1/2*": [35, 60, 60, 71, 79, 92, 115, 132, 159, 170, 196, 237, 277, 279, 335, 392, 439, 478, 492, 500, 592, 597, 680, 708], "ζ = 3/4*": [38, 52, 60, 75, 79, 86, 117, 130, 146, 155, 196, 238, 294, 307, 338, 382, 439, 475, 494, 500, 601, 617, 669, 694], "ζ = 1": [31, 43, 53, 72, 79, 88, 105, 124, 150, 150, 196, 239, 304, 322, 336, 375, 438, 473, 496, 500, 632, 644, 647, 678]}, "(0, ζ, 0)": {"ζ = 0": [0, 0, 0, 62, 64, 104, 116, 126, 138, 141, 198, 240, 293, 294, 317, 383, 431, 475, 496, 502, 607, 660, 669, 729], "ζ = 1/4*": [13, 17, 36, 58, 65, 101, 114, 130, 135, 143, 198, 240, 294, 299, 320, 381, 432, 475, 496, 502, 608, 656, 671, 720], "ζ = 1/2*": [23, 31, 54, 65, 65, 95, 111, 130, 137, 146, 197, 240, 298, 310, 327, 379, 434, 474, 496, 501, 610, 650, 675, 697], "ζ = 3/4*": [30, 40, 53, 67, 82, 86, 107, 125, 146, 149, 197, 239, 302, 318, 333, 376, 437, 473, 496, 500, 619, 645, 668, 677], "ζ = 1": [31, 43, 53, 72, 79, 88, 105, 124, 150, 150, 196, 239, 304, 322, 336, 375, 438, 473, 496, 500, 632, 644, 647, 678]}, "(0, 0, ζ)": {"ζ = 0": [0, 0, 0, 62, 64, 104, 116, 126, 138, 141, 198, 240, 293, 294, 317, 383, 431, 475, 496, 502, 607, 660, 669, 729], "ζ = 1/8*": [19, 21, 35, 66, 96, 103, 115, 127, 143, 149, 189, 228, 292, 301, 321, 371, 442, 469, 493, 515, 610, 655, 665, 720], "ζ = 1/4*": [38, 41, 50, 70, 100, 107, 130, 146, 163, 170, 173, 207, 286, 312, 327, 346, 466, 470, 485, 531, 618, 643, 656, 697], "ζ = 3/8*": [54, 55, 64, 74, 94, 97, 133, 147, 156, 172, 214, 216, 281, 314, 326, 330, 465, 474, 504, 536, 627, 636, 641, 671], "ζ = 1/2": [60, 60, 80, 80, 86, 86, 138, 138, 160, 160, 230, 230, 292, 292, 329, 329, 468, 468, 528, 528, 629, 629, 650, 650]}}, "density_of_states": {"bin_width_cm-1": 40, "percent_of_modes": [2, 12, 12, 11, 7, 5, 1, 6, 7, 2, 1, 7, 6, 3, 2, 6, 6, 2, 0]}, "mean_frequency_cm-1": 302, "mean_frequency_by_element_cm-1": {"Ba": 84, "Fe": 284, "N": 420}, "debye_temperature_of_the_mean_frequency_K": 580, "widest_gap_cm-1": 49, "branch_groups": [{"branches": 12, "range_cm-1": [0, 242], "kinetic_energy_percent": {"Ba": 50, "Fe": 28, "N": 22}}, {"branches": 4, "range_cm-1": [268, 393], "kinetic_energy_percent": {"N": 68, "Fe": 31}}, {"branches": 4, "range_cm-1": [431, 538], "kinetic_energy_percent": {"N": 85, "Fe": 15}}, {"branches": 4, "range_cm-1": [587, 729], "kinetic_energy_percent": {"N": 82, "Fe": 18}}], "zero_point_energy_meV_per_atom": 56.2, "vibrational_free_energy_meV_per_atom": {"50 K": 56, "100 K": 52, "200 K": 38, "298 K": 15, "600 K": -93, "1000 K": -292}, "vibrational_entropy_J_per_K_mol_atoms": {"50 K": 3.5, "100 K": 9.1, "200 K": 18.6, "298 K": 26.0, "600 K": 41.4, "1000 K": 53.7}, "isochoric_heat_capacity_J_per_K_mol_atoms": {"50 K": 5.7, "100 K": 10.7, "200 K": 16.8, "298 K": 20.1, "600 K": 23.5, "1000 K": 24.4}, "isochoric_specific_heat_at_298_K_J_per_g_K": 0.364, "mean_on_site_force_constant_N_per_m": {"Ba": 67, "Fe": 373, "N": 173}, "rms_displacement_along_one_axis_at_298_K_Å": {"Ba": 0.115, "Fe": 0.085, "N": 0.105}, "rms_displacement_along_one_axis_at_0_K_Å": {"Ba": 0.042, "Fe": 0.041, "N": 0.063}, "rms_displacement_by_axis_at_298_K_Å": {"Ba": {"a": 0.104, "b": 0.1, "c": 0.142}, "Fe": {"a": 0.08, "b": 0.096, "c": 0.077}, "N": {"a": 0.101, "b": 0.114, "c": 0.098}}}, "structure": {"cell": {"a": 6.168, "b": 9.686, "c": 4.656, "beta": 109.96}, "sites": [["Ba", "4e", 0, 0.1497, 0.25], ["Fe", "4e", 0, 0.5069, 0.25], ["N", "8f", 0.1937, 0.4127, 0.1003]], "relaxed_in": "r²SCAN", "starting_structure": "a calculated one from the Alexandria database"}, "ground_state": {"method": "r²SCAN", "program": "dft", "energy_above_hull_meV_per_atom": 43, "magnetic_order": "antiferromagnetic"}, "notes_on_the_results": {"notes": ["The zone's boundary is listed only where a wave doubles the cell. The softest mode there has 92% of its kinetic energy on Ba, and moves the atoms mostly along c. Ba moves furthest.", "It's calculated as a metal, without LO–TO splitting, so if the real crystal has a gap, the top of each band of modes may be too low.", "The forces are those of its calculated antiferromagnetic order at 0 K.", "The remaining notes are on the crystal's structure and ground state.", "The crystal lies 43 meV per atom above another structure of this formula, one built by analogy with a form of BaMnN₂, in space group Cmce.", "Without a U, r²SCAN may turn an insulating nitride with moments into a metal: in our tests HSE06 opened a gap of over 0.3 eV in 12 of 40 such metals."]}, "run_times": {"this_property": ["r²SCAN single point, 58 runs (spin-polarised): from 42 s (16 atoms, 384 k-points) to 4.8 min (32 atoms, 192 k-points) on 16 vCPUs (Intel Xeon), summing to 2.3 h.", "phonopy, phonon spectrum and thermal properties from given force constants (8 atoms): 1 s on 4 vCPUs (AMD EPYC).", "phonopy, phonon density of states from given force constants (8 atoms): 2 s on 4 vCPUs (AMD EPYC).", "phonopy, phonon dispersion from given force constants (8 atoms): 1 s on 4 vCPUs (AMD EPYC).", "Together these used 37 vCPU-hours."]}}